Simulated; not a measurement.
{"formula": "MnPS3", "space_group": "P2_1/c", "property": "magnetocrystalline anisotropy and orbital moments", "method": {"name": "r²SCAN with spin–orbit coupling, in the projected form, by second variation, without the spins' canting", "program": "dft", "known_error": "On insulators with first-row d³ or high-spin d⁵ ions in our tests, it missed the measured anisotropy by up to 0.35 meV per magnetic atom. On eight of those in the DFT code, second variation missed by up to 0.13 meV, which was half of that crystal's measured value, and gave the wrong sign for one with a tiny anisotropy. r²SCAN has no unique form for spins that can tilt. On 60 random magnets with small cells, in the DFT code but with older PAW data and coarser k-meshes, the spin–orbit part in its multicollinear form, which we trust less, differed from the projected form's by a median of 21%, and had the other sign for 6."}, "notes": ["The anisotropy is for 0 K, and includes the dipolar energy. We haven't tested the orbital moments against measurements.", "The remaining notes are on the crystal's structure and ground state.", "r²SCAN can choose the wrong magnetic order, or give one to a crystal that really has none."], "caution": "Some of these results are doubtful; see the notes after them.", "structure": {"cell": {"a": 6.437, "b": 5.841, "c": 12.31, "beta": 115.16}, "sites": [["Mn", "4e", 0.1909, 0.0148, 0.1664], ["P", "4e", 0.3465, 0.5668, 0.4213], ["S", "4e", 0.1509, 0.2032, 0.8301], ["S", "4e", 0.1625, 0.746, 0.4912], ["S", "4e", 0.4891, 0.7374, 0.8342]], "relaxed_in": "r²SCAN", "starting_structure": "a calculated one from the Open Quantum Materials Database"}, "values": {"anisotropy_constant_MJ_per_m3": 0.0026, "anisotropy_energy_meV_per_magnetic_atom": 0.0017, "easy_axis": "b", "hard_axis": "[1 0 0.68]", "direction_is_clear_of_the_known_error": false, "orbital_moments_μB": {"spins along b": {"Mn": 0.006}, "spins along [1 0 −0.26]": {"Mn": 0.005}}}, "ground_state": {"method": "r²SCAN", "program": "dft", "energy_above_hull_meV_per_atom": 40, "magnetic_order": "antiferromagnetic"}, "notes_on_the_results": {"notes": ["In the calculated order, spins are opposed in all of the Mn–Mn pairs at 3.78 Å and in all at 4.65 Å. The real crystal's pattern can be another.", "Spin–orbit coupling is added to the collinear state by second variation. In r²SCAN the spin moments within atomic spheres are Mn ±4.31 μB. Without spin–orbit coupling, and on a rough k-mesh, the gap is about 2.1 eV.", "The easiest direction comes out as b. Spins along [1 0 −0.26] cost 0.0017 meV per magnetic atom more, and along [1 0 0.68], the hardest, 0.0527. The barrier between the first two is K = 0.0026 MJ/m³. K is less than semilocal functionals usually miss by in an insulator, so which direction is easier isn't settled.", "In meV per magnetic atom, the energy along [1 0 −0.26] less that along b is made of −0.0035 from spin–orbit coupling in second variation and +0.0052 from the dipolar fields between the atoms (without a sample's shape). Half the change in each element's spin–orbit energy is Mn −0.0008, P −0.0015, S −0.0013. That splits what two elements cause together equally between them, and would add up to the first part if second order were exact.", "Orbital moments are means over a site's atoms, projected on orthogonalised (Löwdin) atomic orbitals, in second variation, and positive where parallel to the atom's spin.", "The dipolar part is summed over the spin density of the run without spin–orbit coupling. It leaves out each atom's field on itself, taking an atom to be all the points that lie nearest to it. With touching spheres as the atoms, it would be +0.0061 meV per magnetic atom, in place of +0.0052.", "In its projected form, r²SCAN sees the spin density only along the direction that is being tested, so a tilt of the spins away from that direction has no exchange field. Symmetry lets the spins cant when they lie along some of these directions. The projected form leaves out the energy of that canting, which can exceed the whole anisotropy, and reverse its sign. Second variation in the multicollinear form, which includes canting but can also give an ion a false anisotropy, above all one of spin ½, would make the whole energy along [1 0 −0.26] less that along b −0.0061 meV per magnetic atom, in place of +0.0017, and [1 0 −0.19] the easiest direction.", "The finest k-mesh has 192 points, with a smearing of 0.05 eV. The directions are compared by their free energies at that smearing. The PAW data and the cutoff, of 528 eV, are the defaults of the DFT code.", "The remaining notes are on the crystal's structure and ground state.", "The crystal lies 40 meV per atom above another structure of this formula, one from the Materials Project in space group C2/m.", "Without a U, the gap in r²SCAN of a compound with moments on an open d shell can be several times too narrow."]}, "run_times": {"this_property": ["r²SCAN single point (20 atoms, 24 k-points, spin-polarised): 71 s on 4 vCPUs (Intel Xeon).", "NumPy and SciPy, dipolar sum over the spin density: 46 s on 4 vCPUs (Intel Xeon).", "r²SCAN single point with force-theorem magnetic anisotropy, continued from the converged state, 3 runs (20 atoms, 24 k-points, spin-polarised): from 3.1 min to 12 min (192-point k-mesh for the non-self-consistent bands) on 4 vCPUs (Intel Xeon), summing to 24 min.", "Together these used 1.7 vCPU-hours."]}}